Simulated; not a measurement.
{"formula": "Pb3O2(TeO3)", "space_group": "Cmc2_1", "property": "electric field gradients and quadrupole couplings", "method": {"name": "r²SCAN+rVV10", "program": "dft", "known_error": "In our tests on 74 crystals, 83 quadrupole couplings of various elements lay typically 10% from the measured ones, and within 25% four times in five, though small ones can be far off."}, "notes": ["The gradients are for atoms at rest. Vzz is the tensor's principal value of largest size. A coupling is the size of eQVzz/h, for the isotope's tabulated quadrupole moment Q (Stone, IAEA, INDC(NDS)-0833, 2021). A site's number counts its element's sites in the structure's order.", "Spin–orbit coupling is left out, which can move the gradients at and beside Pb and Te. In our tests it moved some heavy elements' by next to nothing, and Bi's in Bi₂Se₃ by over half.", "We haven't compared a gradient at Pb1 and Pb2 with measurement, so the known error doesn't cover it.", "The remaining notes are on the crystal's structure and ground state.", "The gap in r²SCAN+rVV10 is typically 20 to 30% too narrow, by our tests."], "caution": "Some of these results are doubtful; see the notes after them.", "values": {"sites": {"Pb1": {"Vzz_1e21_V_per_m2": -34.2, "asymmetry": 0.47}, "Pb2": {"Vzz_1e21_V_per_m2": -52.5, "asymmetry": 0.55}, "Te": {"Vzz_1e21_V_per_m2": -41.2, "asymmetry": 0.15}, "O1": {"Vzz_1e21_V_per_m2": 9.52, "asymmetry": 0.34, "Vzz_axis": "towards a neighbouring Te", "isotope": "17O", "quadrupole_coupling_size_MHz": 5.89, "highest_NQR_line_MHz": 1.73}, "O2": {"Vzz_1e21_V_per_m2": 2.32, "asymmetry": 0.98, "isotope": "17O", "quadrupole_coupling_size_MHz": 1.44, "highest_NQR_line_MHz": 0.382}, "O3": {"Vzz_1e21_V_per_m2": 10.1, "asymmetry": 0.28, "Vzz_axis": "towards a neighbouring Te", "isotope": "17O", "quadrupole_coupling_size_MHz": 6.27, "highest_NQR_line_MHz": 1.85}}}, "structure": {"cell": {"a": 10.808, "b": 10.9, "c": 5.742}, "sites": [["Pb", "4a", 0, 0.1166, 0], ["Pb", "8b", 0.2404, 0.1116, 0.4913], ["Te", "4a", 0, 0.3737, 0.5546], ["O", "4a", 0, 0.2149, 0.4341], ["O", "8b", 0.1314, 0.004, 0.2242], ["O", "8b", 0.1332, 0.4394, 0.3849]], "relaxed_in": "r²SCAN+rVV10", "starting_structure": "a guess, made by putting other elements into another crystal's structure, and relaxing or resizing it with learned potentials"}, "ground_state": {"method": "r²SCAN+rVV10", "program": "dft", "energy_above_hull_meV_per_atom": 4, "magnetic_order": "none"}, "notes_on_the_results": {"notes": ["By Löwdin's projections, O1's p orbital along the axis of Vzz holds 1.47 electrons, and the two across it 1.76 each on average; O2's p orbital along the axis of Vzz holds 1.61 electrons, and the two across it 1.68 each on average; O3's p orbital along the axis of Vzz holds 1.46 electrons, and the two across it 1.78 each on average. These counts move charge from anions to cations, so they compare only between sites with like neighbours, and to about 0.03 electron. In our tests such counts followed large changes of a gradient, but not always those of about 10%.", "Where the asymmetry is near 1, Vzz's sign and axis say little."]}, "run_times": {"this_property": ["r²SCAN+rVV10 single point with electric field gradients (18 atoms, 120 k-points): 24 s on 16 vCPUs (Intel Xeon).", "r²SCAN+rVV10 single point (18 atoms, 120 k-points): 31 s on 16 vCPUs (Intel Xeon).", "Together these used 15 vCPU-minutes."]}}